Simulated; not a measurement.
{"reaction": "RuHF5 → RuF4 + HF", "what": "Reductive elimination of H–F from pentafluorohydridoruthenium, in the gas", "about": "Each species is calculated as one uncharged molecule in vacuum, in its lowest form found, whatever its form in a real solid, liquid or vapour. Molecules are chosen to fill series, and some have never been made.", "series": ["Reductive elimination of H–F from MHF5, in the gas"], "method": {"program": "The DFT code, in Gaussian basis sets, with all electrons and scalar relativity (X2C).", "structures": "Shapes, conformers and spins were searched with the learned potential OrbMol-v2. The lowest few of each spin were then relaxed in PBE0-D3(BJ), which also gave the harmonic vibrations. That used x2c-TZVPPall on C and H, and the energies' basis on other atoms.", "energies": "Single points on those structures, each with a search for lower electronic states, in x2c-TZVPPall (quadruple zeta from K on) with added diffuse functions, and with no counterpoise correction. Open shells are unrestricted, and so is a singlet where that lowers it. Each species has the spin that is lowest in ωB97M-V, which is the main method. ωB97M(2) is a double hybrid. Its second-order term can fail badly for a partly filled d shell, above all in the first row.", "CCSD(T)": "On restricted Hartree–Fock orbitals, in x2c-TZVPPall, plus MP2's change on going to x2c-QZVPPall with added diffuse functions. Hf to Hg instead have cc-pwCVTZ-PP and cc-pwCVQZ-PP, with core potentials. The valence is correlated, with any shells just under it, and the rest is frozen. It isn't extrapolated to a complete basis.", "thermal_terms": "An ideal gas at 1 bar, of rigid rotors with PBE0-D3(BJ)'s unscaled harmonic vibrations. The entropy of modes under about 100 cm⁻¹ is damped by Grimme's formula. Only one conformer counts, so entropies and free energies of floppy molecules are rough. All the methods share these terms, and the spin–orbit shift.", "charges_and_bond_orders": "Intrinsic charges and spin populations come from the DFT code's own form of intrinsic atomic orbitals, and bond orders are Wiberg–Mayer indices in similar orbitals.", "spin_orbit_coupling": "Its shift is that of self-consistent two-component PBE0, in a triple-zeta basis with spin–orbit core potentials on heavy atoms. A light degenerate radical has its first-order lowering instead, and a free F, Cl or Br atom has its hydride's shift plus that lowering (an atom's from the DFT code's built-in PBE atom)."}, "check_against_measurements": "This reaction counts as unchecked, as the check had too few cases like it. On 16 measured enthalpies of reductive elimination (of H2, CH4, SiH4 or a halogen, mostly from groups 13 and 14), ωB97M-V is off by a mean of 11 kJ/mol (3.7%), and passes the marks that were set beforehand.", "check_of_the_search": "Of 139 random reactions that were searched again, with 2.5 times the effort and other random starts, 0 of 263 species and 2 of 32 saddles came out over 4 kJ/mol lower. The largest fall in a barrier was 41 kJ/mol (13%). The reaction enthalpies moved by a mean of 0.1 kJ/mol (0.04%). That leaves out 1 whose repeat hadn't ended.", "doubts": ["Some of these results are doubtful; see the notes after them."], "products_less_reactants": {"enthalpy_at_298_K_kJ_per_mol": {"ωB97M-V": -240.1, "PBE0-D3(BJ)": -227.9, "r²SCAN-D4": -161.6, "ωB97M(2)": -216.5, "CCSD(T)": -241.3}, "agreement": "The 5 values agree on its sign. They span 80 kJ/mol, or 33% of ωB97M-V's.", "its_parts_kJ_per_mol": {"ωB97M-V electronic energy": -241.2, "spin–orbit shift": -0.7, "PBE0-D3(BJ) zero-point energy": -3.5, "heating to 298 K": 5.3}, "PBE0-D3(BJ)_entropy_at_298_K_J_per_mol_K": 138, "ωB97M-V_Gibbs_energy_at_1_bar_kJ_per_mol": {"298 K": -281, "500 K": -309, "700 K": -336}, "D3(BJ)_dispersion's_part_of_PBE0's_value_kJ_per_mol": 3.0}, "barrier": {"path": "One step, in the reactant's spin, in which a hydrogen moves from the centre to the ligand, which leaves. No other mechanism was searched, and one may be faster. No saddle in the product's spin was searched, nor the crossing to it, so the real rate may be higher or lower by powers of ten.", "no_result": "In 48 tries the learned potential OrbMol-v2 found no saddle point that joins these reactants and products. That doesn't show that there is none."}, "species": [{"species": "RuHF5", "name": "pentafluorohydridoruthenium", "formula": "HF5Ru", "spin": "triplet", "⟨S²⟩_in_ωB97M-V": 2.018, "spins_tried": ["singlet", "triplet"], "electronic_energies_of_other_low_spins_over_this_one_kJ_per_mol": {"broken-symmetry singlet (a mixture of spins, with ⟨S²⟩ = 0.91 in ωB97M-V)": {"ωB97M-V": 28.4, "PBE0-D3(BJ)": 29.6, "r²SCAN-D4": 30.6, "ωB97M(2)": 25.9}}, "starts_relaxed": {"by the learned potential": 34, "by DFT, until clearly higher": 10}, "in_PBE0-D3(BJ)": {"bonds_to_the_centre": [{"ligand": "H", "count": 1, "distances_Å": {"Ru–H": 1.56}, "bond_order": 0.72, "relaxed_force_constant_N_per_m": 258, "ligand's_intrinsic_charge_e": 0.15}, {"ligand": "F", "count": 3, "distances_Å": {"Ru–F": 1.821}, "bond_order": 0.71, "relaxed_force_constant_N_per_m": 422, "ligand's_intrinsic_charge_e": -0.4}, {"ligand": "F", "count": 1, "distances_Å": {"Ru–F": 1.859}, "bond_order": 0.72, "relaxed_force_constant_N_per_m": 311, "ligand's_intrinsic_charge_e": -0.41}, {"ligand": "F", "count": 1, "distances_Å": {"Ru–F": 1.844}, "bond_order": 0.69, "relaxed_force_constant_N_per_m": 372, "ligand's_intrinsic_charge_e": -0.45}], "angles_degrees": {"F–Ru–F": [80, 84, 85, 87, 97, 102, 136, 144, 171], "F–Ru–H": [67, 78, 82, 106, 138]}, "centre's_charge_e": {"intrinsic": 1.97, "Bader": 2.31}, "centre's_intrinsic_spin_population": 1.53, "dipole_moment_D": 1.34, "highest_filled_level_eV": -10.49, "orbital_gap_eV": 4.12, "zero_point_energy_kJ_per_mol": 50.9, "entropy_at_298_K_J_per_mol_K": 375, "strongest_harmonic_infrared_bands_[cm⁻¹,km/mol]": [[696, 27], [727, 215], [745, 160], [885, 106], [2158, 42]], "atoms_Å": "Ru 0.000 0.000 0.000; H -0.755 -0.368 1.314; F 0.364 -0.770 -1.609; F 0.307 -1.755 0.531; F 1.725 0.351 0.486; F -1.755 -0.080 -0.560; F -0.350 1.681 0.587"}}, {"species": "RuF4", "name": "ruthenium tetrafluoride", "formula": "F4Ru", "spin": "quintet", "⟨S²⟩_in_ωB97M-V": 6.011, "spins_tried": ["singlet", "triplet", "quintet"], "electronic_energies_of_other_low_spins_over_this_one_kJ_per_mol": {"triplet": {"ωB97M-V": 44.4, "PBE0-D3(BJ)": 62.2, "r²SCAN-D4": 68.3, "ωB97M(2)": 46.6}, "singlet": {"ωB97M-V": 39.6, "PBE0-D3(BJ)": 74.9, "r²SCAN-D4": 96.7, "ωB97M(2)": 38.8}}, "starts_relaxed": {"by the learned potential": 54, "by DFT, until clearly higher": 16}, "in_PBE0-D3(BJ)": {"bonds_to_the_centre": [{"ligand": "F", "count": 4, "distances_Å": {"Ru–F": 1.836}, "bond_order": 0.72, "relaxed_force_constant_N_per_m": 455, "ligand's_intrinsic_charge_e": -0.49}], "angles_degrees": {"F–Ru–F": [90, 171]}, "centre's_charge_e": {"intrinsic": 1.95, "Bader": 2.22}, "centre's_intrinsic_spin_population": 3.18, "dipole_moment_D": 0.0, "highest_filled_level_eV": -10.08, "orbital_gap_eV": 3.99, "zero_point_energy_kJ_per_mol": 22.6, "entropy_at_298_K_J_per_mol_K": 339, "strongest_harmonic_infrared_bands_[cm⁻¹,km/mol]": [[180, 36], [250, 16], [632, 3], [727, 530]], "atoms_Å": "Ru 0.000 0.000 0.000; F -1.277 0.971 -0.893; F -0.269 1.010 1.509; F 1.470 -0.783 0.772; F 0.077 -1.198 -1.389"}}, {"species": "HF", "name": "hydrogen fluoride", "formula": "HF", "smiles": "F", "spin": "singlet"}], "notes_on_the_results": {"doubts": ["By the learned potential, RuHF5 has a rearranged form, with 1 F–H bond formed and 1 Ru–H bond broken, that is about 272 kJ/mol lower. The values are for the intact form."]}, "run_times": ["search over shapes, conformers and spins, with the learned potential OrbMol-v2, 3 runs (2 to 7 atoms): 10 to 39 s each on 4 vCPUs (AMD EPYC, Intel Xeon).", "PBE0-D3(BJ) relaxations and vibrations, in the DFT code, 3 runs (2 to 7 atoms): 4 to 2,376 s each on 4 vCPUs (AMD EPYC).", "single points in four functionals, with PBE0's charges and bond orders, in the DFT code, 6 runs (2 to 7 atoms): 9 to 209 s each on 4 vCPUs (AMD EPYC).", "PBE0 single points without and with spin–orbit coupling, in the DFT code, 3 runs (2 to 7 atoms): 3 to 42 s each on 4 vCPUs (AMD EPYC).", "CCSD(T) in a triple-zeta basis, and MP2 in a quadruple-zeta one, in the DFT code, 2 runs (5 to 7 atoms): 135 to 788 s each on 8 vCPUs (AMD EPYC).", "CCSD(T) in a triple-zeta basis, and MP2 in a quadruple-zeta one, in the DFT code (2 atoms): 3 s on 4 vCPUs (AMD EPYC).", "search for the saddle point, with the learned potential OrbMol-v2 (7 atoms): 161 s on 4 vCPUs (AMD EPYC)."]}